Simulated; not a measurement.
{"material": "amorphous SiO₂/largely crystalline HfO₂ with an oxide layer of 50% Ba and 50% Sc", "family": "dipole layers between amorphous silica and largely crystalline hafnia", "design": {"dopant": "Sc", "codopant": "Ba", "share": 50}, "added_cations_1e14_per_cm2": {"Ba": 3.63, "Sc": 3.63}, "method": "Learned potentials made this structure. NEP89 quenched the two films, and PET-MAD relaxed them, and then, with every mass set to 25 u, melted the middle of the stack at 5000 K, held it at 3200 K for 4.5 ps, cooled it to 1400 K in 9 ps and then to 100 K, and relaxed it. r²SCAN at 500 eV (PAW, Γ point, dipole correction) then relaxed it for up to 12 steps, towards 0.12 eV/Å. Atoms tagged 0 stayed where the potentials put them, and those tagged 2 moved as one body. The undoped stacks' and crystalline oxides' values were calculated beforehand in the DFT code, with the same PAW files. A threshold shift is the vacuum step of a blank, which is the same stack with a layer of HfO₂, less this stack's.", "check_against_measurements": "This method missed its check: for six elements, differences between mean shifts were 0.32 V off, where 0.25 was allowed and predicting no change gives 0.44. That supports a large change's direction, and not its size. The other quantities are unchecked. No measured shift was compared for Ba. Measured with Sc alone, in other stacks: −0.05 V for a whole film of its oxide, with fixed charge taken out (Adachi et al., ECS Transactions 11(4), 157, 2007).", "limits": "There is no silicon channel, gate metal or fixed charge, and the layer was put at the interface by hand. The potentials have no explicit long-range electrostatics. PET-MAD's energies favour large dipoles more than r²SCAN's do, so it probably exaggerates differences between layers. The slab's free faces can set its gap. The melt's height is fixed by an assumed volume for each oxide, which the added thickness mostly repeats.", "note": "This is one small glass. Its step scatters from glass to glass by 0.6 to 1.2 V, depending on the layer, so only the mean of many is a prediction. A state's shares are as the DFT code divides it among the atoms, and another division would give other shares.", "zero_of_the_shifts": "The blank only adds HfO₂ to HfO₂, which should shift nothing, yet its vacuum step lies 0.26 ± 0.05 V from that of the stack with no layer, for an unknown cause. So the zero of these shifts is unsure by about that much, and those from the blank were mostly more negative than the measured ones.", "threshold_shift_of_all_cells_V": {"mean": -0.88, "standard_error": 0.081, "cells": 128, "mean_from_the_stack_with_no_layer": -0.615}, "r2SCAN": {"vacuum_step_hafnia_less_silica_eV": -0.831, "slab_gap_eV": 4.165, "highest_filled_state_shares": {"O": 0.95, "Si": 0.03, "Hf": 0.0, "Sc": 0.01, "Ba": 0.01}, "lowest_empty_state_shares": {"O": 0.4, "Si": 0.0, "Hf": 0.58, "Sc": 0.01, "Ba": 0.0}, "threshold_shift_V": -0.459, "largest_force_left_eV_per_angstrom": 0.337, "dopants": {"Ba": {"effective_coordination_number": 6.29, "oxygen_bond_angstrom": 2.774, "share_of_its_oxygens_on_Si": 0.56, "share_of_its_oxygens_on_Hf": 0.48}, "Sc": {"effective_coordination_number": 4.54, "oxygen_bond_angstrom": 2.055, "share_of_its_oxygens_on_Si": 0.27, "share_of_its_oxygens_on_Hf": 0.67}}, "Si_O_Si_bridges": 43, "oxygens_on_one_Si": 10, "O_O_bonds": 0}, "structure_from_the_learned_potentials": {"cell_angstrom": [10.5, 10.5, 29.0], "elements": "O Si O Si O O O Si Si Si Si O O O O O O O Si O O O O O O O O Si Si O O O Si Si Si Si O O O O O Si O Si Si O O Si O O O Si Si Si O O Si O O O O O O O O O O Si Si O O Si O O O Hf Hf O O O O Hf Hf O O Hf O O O Hf Hf O Hf O O O O O O Hf Hf Hf O Hf Hf O O O O O O O O O Hf Hf Hf O O O O Hf Hf O O O Hf O O Hf O Hf Hf O Hf O O O O Hf O O O O Sc Ba O Ba O O O O O O Sc O Sc Ba Ba O Sc O", "tags": "000111001000100001110011001000101100001100001110000111111100111110111110122111221122221221111121112222111211111111122221222222111121212122122222111111111111111111", "positions_angstrom": [[5.39, 8.342, 5.736], [2.246, 3.444, 5.82], [2.34, 6.485, 7.804], [2.063, 8.794, 11.492], [9.087, 5.399, 10.546], [6.244, 0.182, 12.364], [1.194, 2.421, 5.103], [0.856, 8.887, 6.319], [7.674, 5.527, 9.666], [4.861, 2.137, 6.435], [2.404, 6.354, 6.175], [0.125, 1.775, 7.428], [10.104, 0.256, 10.044], [1.341, 10.381, 5.881], [5.27, 7.155, 8.052], [6.27, 3.005, 6.447], [5.158, 4.375, 8.295], [3.324, 3.903, 10.07], [0.809, 0.991, 10.823], [6.788, 8.158, 12.503], [3.773, 2.955, 5.528], [7.704, 4.504, 8.33], [8.59, 0.805, 13.652], [3.334, 5.386, 12.465], [3.962, 6.274, 5.806], [1.108, 8.76, 7.916], [2.404, 8.089, 10.056], [6.443, 4.4, 7.3], [5.823, 9.786, 6.35], [7.312, 9.922, 5.761], [7.969, 1.865, 9.746], [1.628, 7.661, 5.58], [7.177, 7.5, 13.987], [6.948, 2.825, 10.638], [0.986, 2.712, 8.408], [5.941, 8.342, 8.908], [6.418, 5.698, 6.307], [5.719, 9.681, 7.979], [1.931, 10.433, 11.321], [0.65, 8.279, 12.079], [4.353, 1.982, 7.986], [0.433, 1.247, 5.924], [5.031, 0.62, 5.876], [8.786, 10.09, 6.314], [10.198, 1.33, 13.627], [5.453, 8.848, 10.371], [3.258, 8.586, 12.566], [1.553, 7.498, 8.818], [9.752, 8.802, 6.051], [9.444, 0.815, 5.462], [1.853, 4.984, 5.485], [2.685, 4.147, 11.62], [0.136, 5.149, 10.073], [6.582, 9.35, 11.452], [0.083, 1.754, 12.087], [2.738, 2.801, 12.447], [7.068, 1.324, 13.24], [5.451, 2.4, 10.234], [0.121, 3.906, 9.055], [8.699, 10.322, 7.929], [7.767, 9.798, 10.411], [7.226, 7.097, 9.43], [7.346, 2.575, 12.211], [0.376, 6.581, 9.382], [1.537, 1.892, 9.689], [2.088, 3.343, 7.419], [1.098, 4.753, 11.313], [8.604, 0.356, 9.482], [4.464, 3.171, 9.168], [6.867, 4.473, 10.648], [6.259, 1.776, 14.527], [5.295, 6.881, 6.45], [1.0, 6.834, 17.676], [7.777, 0.509, 23.893], [7.448, 9.259, 22.08], [0.733, 5.691, 19.347], [3.442, 0.522, 17.506], [1.456, 7.395, 20.281], [10.217, 0.514, 23.842], [4.92, 9.265, 21.884], [6.446, 0.272, 20.229], [10.414, 2.251, 19.407], [1.086, 4.008, 22.369], [2.526, 4.007, 23.895], [4.967, 7.513, 23.842], [8.922, 5.759, 23.469], [4.545, 7.579, 18.459], [7.776, 4.008, 23.897], [2.199, 2.258, 22.081], [6.91, 2.283, 19.453], [5.167, 9.24, 19.557], [10.365, 2.54, 14.688], [5.329, 5.892, 19.519], [3.616, 4.806, 19.241], [2.527, 0.508, 23.895], [8.687, 0.902, 19.505], [3.58, 9.527, 15.922], [3.442, 10.186, 19.634], [7.449, 2.26, 22.082], [3.671, 5.758, 23.47], [3.672, 9.257, 23.469], [6.336, 4.01, 22.37], [10.28, 1.477, 17.521], [8.44, 4.627, 17.987], [8.459, 9.522, 19.942], [2.199, 9.259, 22.08], [9.328, 6.154, 19.116], [10.257, 8.685, 16.041], [8.703, 3.404, 19.66], [1.206, 3.877, 20.27], [2.863, 1.839, 16.079], [6.1, 3.979, 20.266], [1.89, 9.654, 17.714], [6.522, 5.459, 18.026], [3.412, 2.948, 19.837], [1.085, 0.509, 22.369], [8.922, 2.259, 23.47], [10.217, 4.014, 23.839], [10.171, 2.266, 21.885], [5.33, 10.081, 17.698], [7.777, 7.508, 23.894], [1.086, 7.509, 22.367], [8.922, 9.258, 23.469], [2.526, 7.507, 23.893], [10.17, 9.268, 21.883], [10.17, 5.768, 21.884], [9.448, 7.584, 17.479], [10.112, 8.89, 19.086], [7.808, 8.782, 18.216], [0.015, 8.52, 13.983], [2.199, 5.757, 22.08], [1.536, 9.326, 19.622], [6.336, 7.509, 22.369], [0.858, 0.572, 20.313], [6.336, 0.508, 22.368], [6.305, 7.615, 20.31], [7.449, 5.758, 22.083], [10.218, 7.514, 23.84], [1.508, 7.354, 14.537], [3.672, 2.258, 23.471], [4.921, 2.264, 21.886], [4.966, 4.013, 23.842], [4.967, 0.51, 23.841], [4.92, 5.767, 21.885], [0.987, 2.594, 16.572], [8.068, 0.447, 16.473], [6.668, 8.478, 15.182], [5.403, 4.17, 15.893], [0.106, 4.048, 17.91], [6.699, 5.966, 14.112], [4.811, 2.088, 18.734], [2.155, 2.123, 18.568], [0.521, 10.498, 14.019], [8.828, 7.482, 13.845], [3.301, 6.91, 13.669], [7.305, 2.859, 17.55], [2.067, 8.034, 16.394], [8.956, 4.834, 13.389], [3.506, 0.768, 13.651], [3.9, 6.885, 15.626], [5.102, 8.322, 16.476], [8.841, 5.924, 16.5]]}, "structure_after_r2SCAN": {"cell_angstrom": [10.5, 10.5, 29.0], "elements": "O Si O Si O O O Si Si Si Si O O O O O O O Si O O O O O O O O Si Si O O O Si Si Si Si O O O O O Si O Si Si O O Si O O O Si Si Si O O Si O O O O O O O O O O Si Si O O Si O O O Hf Hf O O O O Hf Hf O O Hf O O O Hf Hf O Hf O O O O O O Hf Hf Hf O Hf Hf O O O O O O O O O Hf Hf Hf O O O O Hf Hf O O O Hf O O Hf O Hf Hf O Hf O O O O Hf O O O O Sc Ba O Ba O O O O O O Sc O Sc Ba Ba O Sc O", "tags": "000111001000100001110011001000101100001100001110000111111100111110111110122111221122221221111121112222111211111111122221222222111121212122122222111111111111111111", "positions_angstrom": [[5.39, 8.342, 5.736], [2.246, 3.444, 5.82], [2.34, 6.485, 7.804], [2.174, 8.743, 11.402], [9.084, 5.381, 10.529], [6.284, 0.061, 12.289], [1.194, 2.421, 5.103], [0.856, 8.887, 6.319], [7.666, 5.517, 9.677], [4.861, 2.137, 6.435], [2.404, 6.354, 6.175], [0.125, 1.775, 7.428], [10.108, 0.187, 10.02], [1.341, 10.381, 5.881], [5.27, 7.155, 8.052], [6.27, 3.005, 6.447], [5.158, 4.375, 8.295], [3.286, 3.844, 10.011], [0.836, 0.91, 10.76], [6.905, 8.011, 12.342], [3.773, 2.955, 5.528], [7.704, 4.504, 8.33], [8.618, 0.668, 13.514], [3.43, 5.38, 12.264], [3.962, 6.274, 5.806], [1.108, 8.76, 7.916], [2.521, 8.064, 9.967], [6.443, 4.4, 7.3], [5.823, 9.786, 6.35], [7.312, 9.922, 5.761], [7.976, 1.836, 9.727], [1.628, 7.661, 5.58], [7.44, 7.208, 13.691], [6.956, 2.805, 10.619], [0.986, 2.712, 8.408], [5.941, 8.342, 8.908], [6.418, 5.698, 6.307], [5.719, 9.681, 7.979], [1.987, 10.374, 11.218], [0.817, 8.14, 11.996], [4.353, 1.982, 7.986], [0.433, 1.247, 5.924], [5.031, 0.62, 5.876], [8.786, 10.09, 6.314], [10.23, 1.121, 13.534], [5.43, 8.817, 10.36], [3.399, 8.58, 12.44], [1.553, 7.498, 8.818], [9.752, 8.802, 6.051], [9.444, 0.815, 5.462], [1.853, 4.984, 5.485], [2.696, 4.118, 11.558], [0.13, 5.149, 10.076], [6.629, 9.247, 11.383], [0.142, 1.652, 12.044], [2.752, 2.819, 12.451], [7.105, 1.208, 13.144], [5.451, 2.384, 10.225], [0.121, 3.906, 9.055], [8.699, 10.322, 7.929], [7.77, 9.728, 10.321], [7.221, 7.084, 9.424], [7.362, 2.501, 12.173], [0.388, 6.588, 9.407], [1.536, 1.859, 9.66], [2.088, 3.343, 7.419], [1.097, 4.721, 11.31], [8.609, 0.332, 9.468], [4.473, 3.157, 9.154], [6.86, 4.441, 10.627], [6.232, 1.593, 14.401], [5.295, 6.881, 6.45], [1.085, 6.307, 17.304], [7.758, -0.07, 23.535], [7.43, 8.68, 21.722], [0.852, 5.128, 18.965], [3.583, 0.005, 17.185], [1.482, 6.856, 19.923], [10.199, -0.065, 23.484], [4.901, 8.686, 21.525], [6.481, -0.292, 19.905], [10.448, 1.701, 19.118], [1.067, 3.43, 22.01], [2.507, 3.428, 23.537], [4.948, 6.934, 23.484], [8.904, 5.18, 23.11], [4.486, 7.082, 18.048], [7.758, 3.43, 23.539], [2.18, 1.68, 21.723], [6.957, 1.732, 19.102], [5.203, 8.687, 19.256], [10.429, 2.306, 14.603], [5.322, 5.322, 19.132], [3.563, 4.298, 18.849], [2.508, -0.071, 23.536], [8.707, 0.355, 19.156], [3.869, 9.033, 15.626], [3.498, 9.651, 19.298], [7.43, 1.681, 21.723], [3.652, 5.179, 23.112], [3.653, 8.678, 23.11], [6.317, 3.431, 22.012], [10.366, 0.935, 17.253], [8.526, 4.078, 17.665], [8.546, 8.986, 19.65], [2.18, 8.68, 21.722], [9.435, 5.599, 18.774], [9.918, 8.383, 15.795], [8.725, 2.876, 19.357], [1.235, 3.31, 19.935], [2.938, 1.309, 15.802], [6.03, 3.413, 19.888], [2.034, 9.072, 17.341], [6.602, 4.97, 17.7], [3.493, 2.42, 19.5], [1.067, -0.07, 22.011], [8.904, 1.68, 23.112], [10.199, 3.435, 23.481], [10.153, 1.687, 21.526], [5.505, 9.585, 17.45], [7.758, 6.93, 23.536], [1.068, 6.93, 22.008], [8.903, 8.68, 23.111], [2.508, 6.928, 23.535], [10.152, 8.689, 21.525], [10.151, 5.189, 21.525], [9.474, 7.066, 17.177], [10.168, 8.379, 18.719], [7.815, 8.147, 18.0], [0.192, 8.282, 13.924], [2.18, 5.178, 21.722], [1.599, 8.778, 19.249], [6.317, 6.93, 22.011], [0.867, -0.012, 19.959], [6.317, -0.071, 22.01], [6.221, 6.993, 19.959], [7.43, 5.179, 21.724], [10.199, 6.935, 23.481], [1.726, 7.151, 14.492], [3.653, 1.679, 23.112], [4.902, 1.686, 21.528], [4.948, 3.434, 23.483], [4.949, -0.069, 23.483], [4.901, 5.188, 21.527], [1.108, 2.077, 16.365], [8.196, -0.093, 16.25], [6.985, 8.117, 14.963], [5.605, 4.083, 15.293], [0.178, 3.516, 17.603], [6.961, 5.681, 13.761], [4.84, 1.516, 18.392], [2.222, 1.562, 18.279], [0.534, 10.286, 13.922], [9.073, 7.202, 13.467], [3.486, 6.861, 13.473], [7.397, 2.341, 17.247], [2.582, 7.348, 16.333], [9.37, 4.586, 13.422], [3.644, 0.632, 13.426], [4.221, 6.421, 15.319], [5.432, 7.922, 16.212], [8.931, 5.37, 16.135]]}, "run_times": ["melt and quench of 2 cells with the learned potential PET-MAD, 64 runs (162 atoms): 1,989 to 7,762 s each on 4 vCPUs (AMD EPYC, Intel Xeon).", "r²SCAN relaxation, 128 runs (162 atoms): 109 to 644 s each on 16 vCPUs (AMD EPYC, Intel Xeon).", "HSE06 single point, 4 runs (162 atoms): 524 to 730 s each on 16 vCPUs (AMD EPYC)."]}